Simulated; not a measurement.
{"formula": "CaGa3Al", "space_group": "I4mm", "property": "core-level binding energy in X-ray photoemission", "of": {"line": "Ga 2p3/2"}, "method": {"name": "HSE06 without the valence electrons' spin–orbit coupling, with a core electron lifted to the Fermi level on one atom in a supercell of 40 atoms, and the valence electrons relaxed (ΔSCF)", "program": "dft", "known_error": "In our tests without moments, this calculation in HSE06 put 15 measured lines of elements past Ti too low by 0.4 to 2.8 eV, so only differences between one element's crystals should be set against measurements."}, "notes": ["The sites of Ga are numbered as the structure lists them, and a value without a site is the mean over its atoms.", "The energies are the calculation's own, with no measured line to set their scale. In the supercell, the DFT code's search for a lower state of the electrons was off. Satellites, vibrations and surfaces are left out."], "values": {"binding_energy_from_the_fermi_level_eV": 1113.7, "binding_energy_from_the_fermi_level_by_site_eV": {"Ga1": 1113.69, "Ga2": 1113.7}, "counted_from": "the Fermi level"}, "structure": {"cell": {"a": 4.35, "c": 10.681}, "sites": [["Ca", "2a", 0, 0, 0], ["Ga", "2a", 0, 0, 0.3924], ["Ga", "4b", 0, 0.5, 0.2572], ["Al", "2a", 0, 0, 0.6245]], "relaxed_in": "r²SCAN", "starting_structure": "a calculated one from the Alexandria database"}, "ground_state": {"method": "r²SCAN", "program": "dft", "energy_above_hull_meV_per_atom": 41, "magnetic_order": "none"}, "notes_on_the_results": {"notes": ["The same calculation in plain r²SCAN gives a mean of 1119.08 eV. Part of that difference is the core's own, and alike in all of the element's crystals.", "The energies include −0.11 eV, by which a finer search of the k-points moves their zero in the ground state's own functional."]}, "run_times": {"this_property": ["HSE06 single point (5 atoms, 256 k-points): 37 s on 16 vCPUs (Intel Xeon).", "HSE06 ΔSCF core-level binding energy from a ground state and a spin-polarised core-hole run, 2 runs (40 atoms, 32 k-points): 26 to 27 min each on 32 vCPUs (Intel Xeon).", "r²SCAN single point (5 atoms, 256 k-points): 8 s on 4 vCPUs (Intel Xeon).", "r²SCAN ΔSCF core-level binding energy from a ground state and a spin-polarised core-hole run, 2 runs (40 atoms, 32 k-points): 50 s to 2.7 min each on 16 vCPUs.", "Together these used 29 vCPU-hours."]}}